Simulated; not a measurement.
{"formula": "Tm2O3", "space_group": "C2/m", "property": "electric field gradients and quadrupole couplings", "method": {"name": "r²SCAN", "program": "our DFT code", "known_error": "In our tests on 74 crystals, 83 quadrupole couplings of various elements lay typically 10% from the measured ones, and within 25% four times in five, though small ones can be far off."}, "notes": ["The gradients are for atoms at rest. Vzz is the tensor's principal value of largest size. A coupling is the size of eQVzz/h, for the isotope's tabulated quadrupole moment Q (Stone, IAEA, INDC(NDS)-0833, 2021). A site's number counts its element's sites in the structure's order.", "Any hyperfine field from the 4f moments of Tm is left out.", "The remaining notes are on the crystal's structure and ground state.", "Tm is calculated as trivalent, with its 4f electrons held in the core, so their moment and levels are left out. Its PAW file is pslibrary's, regenerated with an added f projector that was set by agreement with VASP.", "Tm's empty 4f level may really lie below the conduction band, and narrow the gap.", "The gap in r²SCAN is usually too narrow, unless a real 4f level lies inside it."], "caution": "Some of these results are doubtful; see the notes after them.", "values": {"sites": {"Tm1": {"Vzz_1e21_V_per_m2": null}, "Tm2": {"Vzz_1e21_V_per_m2": null}, "Tm3": {"Vzz_1e21_V_per_m2": null}, "O1": {"Vzz_1e21_V_per_m2": -1.6, "asymmetry": 0.15, "Vzz_axis": "at 46° to its shortest bond (to Tm)", "isotope": "17O", "quadrupole_coupling_size_MHz": 0.988, "highest_NQR_line_MHz": 0.295}, "O2": {"Vzz_1e21_V_per_m2": -0.92, "asymmetry": 0.9, "Vzz_axis": "at 53° to its shortest bond (to Tm)", "isotope": "17O", "quadrupole_coupling_size_MHz": 0.567, "highest_NQR_line_MHz": 0.153}, "O3": {"Vzz_1e21_V_per_m2": -1.52, "asymmetry": 0.86, "Vzz_axis": "along b", "isotope": "17O", "quadrupole_coupling_size_MHz": 0.938, "highest_NQR_line_MHz": 0.254}, "O4": {"Vzz_1e21_V_per_m2": -1.32, "asymmetry": 0.09, "Vzz_axis": "at 22° to its shortest bond (to Tm)", "isotope": "17O", "quadrupole_coupling_size_MHz": 0.82, "highest_NQR_line_MHz": 0.245}, "O5": {"Vzz_1e21_V_per_m2": -3.3, "asymmetry": 0.44, "Vzz_axis": "towards a neighbouring Tm", "isotope": "17O", "quadrupole_coupling_size_MHz": 2.04, "highest_NQR_line_MHz": 0.591}}}, "structure": {"cell": {"a": 13.711, "b": 3.404, "c": 8.428, "beta": 100.17}, "sites": [["Tm", "4i", 0.1352, 0, 0.4866], ["Tm", "4i", 0.191, 0, 0.1372], ["Tm", "4i", 0.4673, 0, 0.1861], ["O", "2a", 0, 0, 0], ["O", "4i", 0.0297, 0, 0.6568], ["O", "4i", 0.2928, 0, 0.3772], ["O", "4i", 0.3255, 0, 0.0311], ["O", "4i", 0.3726, 0, 0.7184]], "relaxed_in": "r²SCAN", "starting_structure": "a calculated one from the Open Quantum Materials Database"}, "ground_state": {"method": "r²SCAN", "program": "our DFT code", "energy_above_hull_meV_per_atom": 38, "magnetic_order_without_4f_moments": "none"}, "notes_on_the_results": {"notes": ["In 10²¹ V/m², Vzz comes out as +3.03 (asymmetry 0.13) at Tm1, +16.4 (asymmetry 0.74) at Tm2 and +27.0 (asymmetry 0.76) at Tm3. That isn't given as a value, since the 4f electrons are frozen as a round shell, which leaves out their own gradient.", "By Löwdin's projections, O1's p orbital along the axis of Vzz holds 1.69 electrons, and the two across it 1.67 each on average; O3's p orbital along the axis of Vzz holds 1.68 electrons, and the two across it 1.66 each on average; O5's p orbital along the axis of Vzz holds 1.71 electrons, and the two across it 1.65 each on average. These counts move charge from anions to cations, so they compare only between sites with like neighbours, and to about 0.03 electron. In our tests an imbalance of under 0.2 electron followed the gradient poorly.", "Where the asymmetry is near 1, Vzz's sign and axis say little.", "The remaining notes are on the crystal's structure and ground state.", "The crystal lies 38 meV per atom above another structure of this formula, a measured one (COD 1520870) in space group Ia-3."]}, "run_times": {"this_property": ["Our DFT code, r²SCAN single point with electric field gradients (15 atoms, 240 k-points): 11 s on 16 vCPUs (AMD EPYC).", "Our DFT code, r²SCAN single point (15 atoms, 240 k-points): 9 s on 16 vCPUs (AMD EPYC).", "Together these used 5.3 vCPU-minutes."]}}